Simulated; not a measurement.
{"property": "core-level binding energies and their shifts (XPS)", "surface": "Ge(100)-(2×1), with one H on each dimer atom", "species": "The face's own top atoms, with nothing added.", "structure_from": "r²SCAN+rVV10 in our DFT code relaxed it.", "series": ["Core levels of H-ended (100) faces, changing the semiconductor", "Core levels of H-ended Ge, changing the face", "Core levels of Ge(100), changing how the surface is ended"], "slab": "The slab was cut from the bulk crystal, with 7 atomic layers and an H-capped back. The lowest 2 layers and their H are held. Here its cell has 56 Ge and 24 H in all, on 1.28 nm².", "definition": "A binding energy is the energy that takes one electron out of that atom's core shell, with the other electrons relaxed and the nuclei held, as in the main line of an X-ray photoelectron spectrum (XPS). It counts from the clean face's vacuum level, with the substrate's own lines held where they are on the clean face, as spectra are aligned in practice. A measured spectrum counts from the sample's Fermi level, and so lies several eV lower, so it's the distances between the lines here, the substrate's included, that compare with one. A shift is this line less the other, so that a positive one is a higher binding energy. Its initial-state part is the change in the depth of the shell's Kohn–Sham level without a hole, and its final-state part is the rest, which is negative where the hole is better screened. Satellites, multiplets and vibrations are left out.", "method": "Plane-wave PAW DFT in VASP 6.6.1, in r²SCAN, HSE06 and PBEsol, all on that one structure, with a cutoff of 450 eV, real-space projectors, Gaussian smearing of 0.05 eV, a shifted 2×2 mesh, and the Coulomb kernel cut off across the vacuum. The PAW files are Ge_d and H. Each energy is the difference of two self-consistent total energies, with and without the hole (ΔSCF). The hole is spherical and has no spin, and the rest of the core is frozen. The runs have no spin. The electron leaves the slab. Our own classical correction turns the thin slab, with a hole in every cell, into a thick solid with one hole. It treats the hole as a charge in a layered dielectric (after Komsa and Pasquarello, Phys. Rev. Lett. 110, 095505, 2013), whose permittivity is the slab's own answer to a field in r²SCAN. With a hole the bands' fillings are held, with few or no empty bands, so VASP's warnings of too few bands and of their order are expected. The energy is minimised until a step gains under 3 meV, or for at most 16 steps (twice, if those still gain over 30), in PBEsol from the ground state's orbitals, and then in each other functional from the last one's. That aims at the state which grows out of the ground state, though where the hole pulls an empty level down, electrons can drift into it. Ge's 3d shell is in the valence, so a hole in its 3p shell stands in for one in 3d. HSE06 took one point of that mesh, plus r²SCAN's change from there to the whole mesh. Charges are Bader's, from critic2, and count the hole's own. They're only a rough guide to a shift, since a hole makes its atom's basin swell, and the border between two atoms of one element moves easily. A bond here is a distance within about 0.4 Å of the sum of two covalent radii.", "scale": "The calculation gives only differences, so each functional is made to match one measured line of each element, which no shift depends on: Ge 3d5/2 at 36.85 eV in GeH4 gas (our estimate from the unresolved doublet's 36.9 eV in Perry and Jolly, 1973, on a later calibration).", "known_errors": "Our lab check was on bare and ended faces of Si, Ge, diamond and SiC, small organic molecules on Si and Ge, and bare III–V faces. r²SCAN missed 31 measured shifts between two lines of one element in one sample by 0.12 eV on average, or 25% of their mean size (HSE06 by 0.12 eV and PBEsol by 0.14 eV), and by 0.6 at most, and had the right sign in 24 of the 25 of 0.2 eV or more. It missed 6 distances between lines of unlike elements by 0.17 eV on average, or 0.06% (HSE06 by 0.16 eV and PBEsol by 0.24 eV), and by 0.3 at most. In a change of those from one species or surface to another it missed by 0.23 eV, or 25% of the changes' mean size. That met our own marks. On the molecules by which we chose the PAW files, r²SCAN's shifts differed on average from those of all-electron PySCF, whose whole core relaxes, by 0.04 eV for Ge (1%; 5 molecules; 0.10 eV in the final-state part alone). In tests on a few insulators and semiconductors, a line moved by 0.03 eV on average and 0.16 at most with the holes twice as far apart, at the same coverage (21 holes, in PBEsol); by 0.03 eV on average and 0.10 at most with a thicker slab (9 holes, in PBEsol); by 0.01 eV on average and 0.08 at most with a finer k-mesh (15 holes, in PBEsol); by 0.03 eV on average and 0.13 at most with a cutoff of 600 eV and exact projectors (9 holes, in r²SCAN). A line also depends on its structure: bonds 0.02 Å shorter moved one molecule's Hf 4f by 0.22 eV.", "substrate": {"about": "Its own lines are of a hole on one atom near the clean slab's middle, which is only 4 Å under its outermost atoms, moved by their initial-state shifts to the mean of that element's atoms there.", "binding_energy_eV": {"Ge 3d5/2": {"r²SCAN": 33.66, "HSE06": 33.71, "PBEsol": 33.7}}, "standard_deviation_of_those_atoms'_levels_in_r²SCAN_eV": {"Ge": 0.12}, "electronic_permittivity_in_the_slab's_middle_in_r²SCAN": 13.7}, "lines": [{"line": "Ge 3d5/2", "atom": "Ge1", "which_is": "Ge bonded to H and 3 Ge", "atoms_like_it_with_itself": 8, "bond_lengths_ang": {"H": [1.54], "Ge": [2.45, 2.45, 2.5]}, "height_over_the_clean_face's_outermost_heavy_atom_ang": 0.0, "binding_energy_eV": {"r²SCAN": 33.81, "HSE06": 33.86, "PBEsol": 33.83}, "shifts": [{"from": "the substrate's own line", "eV": {"r²SCAN": 0.15, "HSE06": 0.15, "PBEsol": 0.12}, "initial-state_part_in_r²SCAN_eV": -0.04, "final-state_part_in_r²SCAN_eV": 0.19}], "in_r²SCAN": {"bader_charge_without_and_with_the_hole_e": [0.3, 0.0], "correction_for_the_hole's_images_already_included_eV": 2.15}}, {"line": "Ge 3d5/2", "atom": "Ge2", "which_is": "Ge bonded to 4 Ge", "atoms_like_it_with_itself": 8, "bond_lengths_ang": {"Ge": [2.44, 2.45, 2.45, 2.48]}, "height_over_the_clean_face's_outermost_heavy_atom_ang": -1.3, "binding_energy_eV": {"r²SCAN": 33.65, "HSE06": 33.71, "PBEsol": 33.7}, "shifts": [{"from": "the substrate's own line", "eV": {"r²SCAN": 0.0, "HSE06": 0.0, "PBEsol": 0.0}, "initial-state_part_in_r²SCAN_eV": -0.06, "final-state_part_in_r²SCAN_eV": 0.06}], "in_r²SCAN": {"bader_charge_without_and_with_the_hole_e": [-0.01, -0.37], "correction_for_the_hole's_images_already_included_eV": 2.11}}], "agreement_of_the_functionals": {"shifts_whose_sign_they_agree_on": 1, "shifts_whose_sign_they_disagree_on": 0, "other_shifts_within_0.1_eV_of_zero_in_one_or_more": 1, "their_mean_span": "0.02 eV, where the shifts are nearly zero"}, "structure": {"about": "In Å, with z along the outward normal. The atoms with lines are numbered, and the slab's nearest atoms follow.", "cell_ang": [[11.313, 0.0, 0.0], [0.0, 11.313, 0.0], [0.0, 0.0, 21.0]], "atoms": ["Ge1 0.00 0.00 0.00", "Ge2 -0.96 -1.86 -1.26", "H 0.38 -0.37 1.44", "Ge -2.30 -0.53 -2.82", "Ge 1.86 0.96 -1.26", "Ge -2.83 -2.83 0.00", "Ge 0.53 -3.36 -2.55", "Ge -1.76 1.77 0.00", "H -2.14 2.14 1.44", "H -2.45 -3.21 1.44"]}, "run_times": ["the ground state of a slab in VASP, in PBEsol and then r²SCAN, with its answer to a field (80 atoms): 1,133 s on 16 vCPUs (AMD EPYC).", "the ground state of a slab in VASP, in PBEsol and then r²SCAN and then HSE06 (80 atoms): 3,274 s on 16 vCPUs (AMD EPYC).", "a core hole of a slab in VASP, in PBEsol and then r²SCAN, 3 runs (80 atoms): 458 to 481 s each on 16 vCPUs (AMD EPYC).", "a core hole of a slab in VASP, in PBEsol and then r²SCAN and then HSE06, 3 runs (80 atoms): 1,010 to 1,840 s each on 16 vCPUs (AMD EPYC, Intel Xeon)."]}